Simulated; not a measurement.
{"formula": "ZrPdPtAu", "space_group": "I-4m2", "property": "plasma frequency and Fermi velocity", "method": {"name": "r²SCAN", "program": "The DFT code and BoltzTraP2 26.3.1", "known_error": "In our tests on 28 metals, its plasma frequencies missed the measured ones by 13% in the median and were mostly too high, most of all in the magnets Fe and FeSn, at 1.7 and 2.6 times the measured."}, "notes": ["BoltzTraP2 interpolated the bands from 278 irreducible k-points. The sums over the Fermi surface are at 300 K, without spin–orbit coupling. The plasma frequency is Drude's, unscreened. All electrons are taken to have one mean free path λ, which isn't calculated. Correlations that make electrons heavier are left out."], "values": {"plasma_frequency_eV": 4.55, "rms_fermi_velocity_1e5_m_per_s": 6.48, "resistivity_times_mean_free_path_1e-16_ohm_m2": 16.1, "lowest_plasma_frequency_eV": 4.37, "highest_plasma_frequency_eV": 4.9, "resistivity_times_mean_free_path_along_best_axis_1e-16_ohm_m2": 13.7, "resistivity_times_mean_free_path_along_worst_axis_1e-16_ohm_m2": 17.7}, "structure": {"cell": {"a": 4.079, "c": 8.079}, "sites": [["Zr", "2a", 0, 0, 0], ["Pd", "2c", 0, 0.5, 0.25], ["Pt", "2d", 0, 0.5, 0.75], ["Au", "2b", 0, 0, 0.5]], "relaxed_in": "r²SCAN", "starting_structure": "a calculated one from the Alexandria database"}, "ground_state": {"method": "r²SCAN", "program": "dft", "energy_above_hull_meV_per_atom": 9, "magnetic_order": "none"}, "notes_on_the_results": {"notes": ["The plasma frequency is 4.37 eV in the ab plane and 4.90 along c, with a root mean square of 4.55. On their own k-mesh, these sums have 0.32 states per eV and atom at the Fermi level.", "The resistivity times λ is 17.7 × 10⁻¹⁶ Ω m² in the ab plane and 13.7 along c, with a harmonic mean of 16.1."]}, "run_times": {"this_property": ["r²SCAN single point with band energies, 3 runs (4 atoms, 800 k-points): from 18 s (bands at 105 k-points) to 22 s (bands at 278 k-points) on 4 vCPUs (AMD EPYC), summing to 58 s.", "BoltzTraP2, band interpolation and Boltzmann transport, 2 runs (4 atoms, 3 bands): 5 s (105 irreducible k-points) and 5 s (278 irreducible k-points) on 4 vCPUs (AMD EPYC).", "Together these used 4.5 vCPU-minutes."]}}